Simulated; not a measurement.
{"material": "amorphous SiO₂/largely crystalline HfO₂ with an oxide layer of 50% Sc and 50% Te", "family": "dipole layers between amorphous silica and largely crystalline hafnia", "design": {"dopant": "Sc", "codopant": "Te", "share": 50}, "added_cations_1e14_per_cm2": {"Sc": 3.63, "Te": 3.63}, "method": "Learned potentials made this structure. NEP89 quenched the two films, and PET-MAD relaxed them, and then, with every mass set to 25 u, melted the middle of the stack at 5000 K, held it at 3200 K for 4.5 ps, cooled it to 1400 K in 9 ps and then to 100 K, and relaxed it. r²SCAN at 500 eV (PAW, Γ point, dipole correction) then relaxed it for up to 12 steps, towards 0.12 eV/Å. Atoms tagged 0 stayed where the potentials put them, and those tagged 2 moved as one body. The undoped stacks' and crystalline oxides' values were calculated beforehand in the DFT code, with the same PAW files. A threshold shift is the vacuum step of a blank, which is the same stack with a layer of HfO₂, less this stack's.", "check_against_measurements": "This method missed its check: for six elements, differences between mean shifts were 0.32 V off, where 0.25 was allowed and predicting no change gives 0.44. That supports a large change's direction, and not its size. The other quantities are unchecked. Measured with Sc alone, in other stacks: −0.05 V for a whole film of its oxide, with fixed charge taken out (Adachi et al., ECS Transactions 11(4), 157, 2007). No measured shift was compared for Te.", "limits": "There is no silicon channel, gate metal or fixed charge, and the layer was put at the interface by hand. The potentials have no explicit long-range electrostatics. PET-MAD's energies favour large dipoles more than r²SCAN's do, so it probably exaggerates differences between layers. The slab's free faces can set its gap. The melt's height is fixed by an assumed volume for each oxide, which the added thickness mostly repeats.", "note": "This is one small glass. Its step scatters from glass to glass by 0.6 to 1.2 V, depending on the layer, so only the mean of many is a prediction. A state's shares are as the DFT code divides it among the atoms, and another division would give other shares.", "zero_of_the_shifts": "The blank only adds HfO₂ to HfO₂, which should shift nothing, yet its vacuum step lies 0.26 ± 0.05 V from that of the stack with no layer, for an unknown cause. So the zero of these shifts is unsure by about that much, and those from the blank were mostly more negative than the measured ones.", "threshold_shift_of_all_cells_V": {"mean": -0.511, "standard_error": 0.065, "cells": 126, "mean_from_the_stack_with_no_layer": -0.248}, "r2SCAN": {"vacuum_step_hafnia_less_silica_eV": -2.037, "slab_gap_eV": 3.385, "highest_filled_state_shares": {"Si": 0.04, "O": 0.93, "Hf": 0.0, "Sc": 0.02, "Te": 0.02}, "lowest_empty_state_shares": {"Si": 0.02, "O": 0.43, "Hf": 0.02, "Sc": 0.03, "Te": 0.5}, "threshold_shift_V": 0.511, "largest_force_left_eV_per_angstrom": 0.081, "dopants": {"Sc": {"effective_coordination_number": 4.67, "oxygen_bond_angstrom": 2.055, "share_of_its_oxygens_on_Si": 0.58, "share_of_its_oxygens_on_Hf": 0.37}, "Te": {"effective_coordination_number": 3.09, "oxygen_bond_angstrom": 1.897, "share_of_its_oxygens_on_Si": 0.46, "share_of_its_oxygens_on_Hf": 0.46}}, "Si_O_Si_bridges": 40, "oxygens_on_one_Si": 16, "O_O_bonds": 0}, "structure_from_the_learned_potentials": {"cell_angstrom": [10.5, 10.5, 30.0], "elements": "Si Si O O Si O Si O Si Si O O O O O O Si O O Si O O Si O O O O O Si O O O O Si O O Si Si O O Si O Si Si O O Si Si O O O O O O Si O O O O O O O Si O O Si O Si Si O O Si O O O Hf Hf O Hf Hf O Hf Hf O O O O O O Hf O O O O O O O O O Hf Hf O O O Hf Hf O O O Hf O O O O Hf O Hf O O Hf Hf O Hf Hf Hf Hf O O O O O Hf O Hf O O O O O Hf O O O Hf Sc O O O O O O Sc Te O Te Te O O O O O Sc O Sc Te O", "tags": "1010111100011110001000011011000000011001111000111010100111000110000100011122122211121221221112212221211211121222212111221211212111222211212111221111111111111111111111", "positions_angstrom": [[0.9, 2.534, 12.462], [3.743, 7.962, 6.44], [0.561, 10.371, 15.797], [6.683, 7.696, 8.335], [9.074, 9.025, 12.458], [1.237, 7.754, 9.818], [6.272, 9.745, 12.293], [2.713, 5.622, 9.484], [7.82, 4.75, 7.494], [2.595, 2.684, 7.77], [5.491, 1.182, 6.607], [2.349, 10.105, 13.738], [5.057, 2.99, 12.688], [5.416, 0.349, 13.224], [5.853, 9.937, 10.746], [7.615, 5.301, 9.012], [2.109, 6.927, 8.75], [10.08, 1.79, 8.606], [6.309, 6.685, 10.768], [6.416, 6.373, 9.22], [4.412, 10.348, 8.569], [3.906, 3.559, 8.089], [4.159, 0.345, 7.032], [7.843, 10.126, 12.43], [5.739, 8.428, 13.035], [9.396, 4.462, 7.33], [5.352, 5.523, 13.579], [4.186, 1.392, 10.756], [6.806, 7.455, 6.724], [1.114, 6.364, 7.618], [6.284, 1.548, 9.103], [2.072, 2.208, 9.206], [2.573, 7.153, 5.588], [4.028, 4.717, 9.21], [5.128, 5.672, 8.557], [0.359, 1.738, 11.148], [10.499, 8.786, 9.616], [6.64, 1.864, 7.538], [7.368, 5.939, 6.468], [8.213, 5.067, 12.96], [0.88, 0.045, 14.138], [8.62, 3.168, 14.685], [9.998, 0.506, 16.977], [9.496, 8.738, 6.796], [3.752, 9.564, 6.14], [1.523, 3.654, 7.096], [3.93, 2.785, 11.526], [0.734, 1.342, 9.633], [4.336, 4.037, 10.619], [0.493, 5.216, 5.4], [3.116, 8.629, 15.895], [6.892, 3.44, 7.261], [2.461, 2.868, 12.172], [9.544, 8.254, 8.357], [1.056, 6.641, 6.026], [9.602, 8.833, 10.942], [0.774, 10.226, 9.464], [4.557, 6.319, 15.93], [3.296, 7.754, 8.005], [2.926, 1.389, 6.879], [8.011, 1.134, 7.14], [8.502, 10.413, 16.68], [9.32, 4.328, 13.8], [10.473, 7.84, 5.843], [5.292, 7.533, 6.108], [9.605, 1.288, 7.112], [10.063, 10.273, 6.73], [5.193, 0.558, 9.794], [0.107, 3.94, 6.392], [7.954, 8.522, 6.254], [10.096, 2.412, 6.004], [4.099, 5.977, 14.405], [2.863, 0.112, 17.515], [5.657, 4.121, 18.937], [1.986, 4.039, 22.783], [8.705, 0.538, 24.164], [4.642, 0.953, 17.001], [4.704, 7.544, 22.589], [3.459, 0.54, 24.174], [6.12, 2.29, 23.064], [3.09, 7.861, 18.312], [1.724, 8.931, 17.221], [9.925, 0.38, 20.304], [9.956, 4.042, 22.578], [0.216, 2.345, 20.703], [9.955, 0.541, 22.582], [4.755, 2.293, 24.54], [5.967, 9.318, 20.998], [4.704, 0.544, 22.586], [0.872, 5.79, 23.064], [0.198, 4.622, 18.427], [5.757, 7.095, 18.687], [8.211, 5.183, 17.165], [9.954, 7.541, 22.579], [1.985, 7.542, 22.784], [8.711, 9.292, 20.512], [10.003, 2.293, 24.538], [7.563, 9.291, 24.588], [7.562, 5.786, 24.593], [4.801, 7.924, 16.97], [6.12, 9.29, 23.066], [0.18, 10.378, 18.338], [8.15, 3.727, 19.508], [2.312, 2.29, 24.6], [9.708, 7.694, 20.494], [6.762, 2.2, 19.168], [2.625, 3.723, 19.939], [2.313, 9.291, 24.599], [0.82, 9.074, 20.924], [3.457, 7.54, 24.176], [7.234, 0.54, 22.773], [4.705, 4.048, 22.588], [1.984, 0.54, 22.786], [3.507, 8.915, 20.576], [0.872, 2.29, 23.068], [5.515, 2.279, 20.87], [7.126, 5.491, 18.811], [6.037, 5.761, 20.965], [10.004, 9.286, 24.539], [8.708, 7.537, 24.165], [10.027, 4.246, 20.19], [7.561, 2.288, 24.587], [4.455, 0.242, 20.55], [5.119, 7.57, 20.514], [0.871, 9.289, 23.067], [2.1, 7.504, 20.103], [7.235, 4.04, 22.774], [3.539, 6.157, 20.486], [5.453, 0.521, 18.836], [5.246, 9.764, 15.989], [7.231, 7.538, 22.78], [3.457, 4.04, 24.175], [10.003, 5.788, 24.535], [8.708, 4.037, 24.163], [8.667, 6.128, 19.923], [8.333, 1.155, 19.593], [4.754, 5.791, 24.55], [0.506, 7.6, 18.745], [2.311, 5.791, 24.595], [4.441, 4.281, 20.5], [2.688, 5.02, 14.458], [6.877, 7.814, 16.636], [4.756, 9.293, 24.545], [6.117, 5.788, 23.072], [8.39, 3.194, 16.598], [0.698, 5.992, 20.936], [4.497, 1.95, 15.185], [6.684, 2.21, 17.139], [3.281, 7.279, 13.765], [9.552, 7.922, 16.393], [0.678, 1.594, 13.759], [4.012, 9.204, 14.198], [8.09, 8.794, 15.641], [8.493, 7.7, 13.109], [1.324, 6.375, 14.3], [5.92, 2.046, 14.025], [9.954, 2.081, 17.024], [2.733, 1.097, 20.101], [1.338, 6.852, 16.135], [10.248, 9.634, 13.414], [0.043, 3.857, 12.78], [10.161, 6.057, 17.128], [10.235, 5.221, 14.953], [6.853, 6.466, 12.619], [2.137, 2.3, 18.751], [3.728, 2.606, 17.807]]}, "structure_after_r2SCAN": {"cell_angstrom": [10.5, 10.5, 30.0], "elements": "Si Si O O Si O Si O Si Si O O O O O O Si O O Si O O Si O O O O O Si O O O O Si O O Si Si O O Si O Si Si O O Si Si O O O O O O Si O O O O O O O Si O O Si O Si Si O O Si O O O Hf Hf O Hf Hf O Hf Hf O O O O O O Hf O O O O O O O O O Hf Hf O O O Hf Hf O O O Hf O O O O Hf O Hf O O Hf Hf O Hf Hf Hf Hf O O O O O Hf O Hf O O O O O Hf O O O Hf Sc O O O O O O Sc Te O Te Te O O O O O Sc O Sc Te O", "tags": "1010111100011110001000011011000000011001111000111010100111000110000100011122122211121221221112212221211211121222212111221211212111222211212111221111111111111111111111", "positions_angstrom": [[1.026, 2.444, 12.481], [3.743, 7.962, 6.44], [0.747, 10.251, 15.806], [6.683, 7.696, 8.335], [9.128, 9.001, 12.459], [1.246, 7.76, 9.812], [6.324, 9.651, 12.252], [2.714, 5.62, 9.49], [7.82, 4.75, 7.494], [2.595, 2.684, 7.77], [5.491, 1.182, 6.607], [2.422, 9.87, 13.727], [5.196, 2.89, 12.646], [5.45, 0.246, 13.186], [5.911, 9.893, 10.711], [7.615, 5.301, 9.012], [2.109, 6.927, 8.75], [10.08, 1.79, 8.606], [6.345, 6.66, 10.778], [6.416, 6.373, 9.22], [4.412, 10.348, 8.569], [3.906, 3.559, 8.089], [4.159, 0.345, 7.032], [7.878, 10.084, 12.442], [5.823, 8.325, 12.994], [9.396, 4.462, 7.33], [5.55, 5.369, 13.629], [4.225, 1.352, 10.75], [6.806, 7.455, 6.724], [1.114, 6.364, 7.618], [6.284, 1.548, 9.103], [2.072, 2.208, 9.206], [2.573, 7.153, 5.588], [4.028, 4.717, 9.21], [5.128, 5.672, 8.557], [0.433, 1.687, 11.167], [10.516, 8.792, 9.599], [6.64, 1.864, 7.538], [7.368, 5.939, 6.468], [8.407, 5.042, 12.996], [0.995, -0.081, 14.136], [8.753, 3.092, 14.676], [10.217, 0.406, 16.997], [9.496, 8.738, 6.796], [3.752, 9.564, 6.14], [1.523, 3.654, 7.096], [4.022, 2.75, 11.518], [0.746, 1.333, 9.625], [4.367, 4.022, 10.613], [0.493, 5.216, 5.4], [3.344, 8.505, 15.918], [6.892, 3.44, 7.261], [2.577, 2.809, 12.206], [9.544, 8.254, 8.357], [1.056, 6.641, 6.026], [9.648, 8.865, 10.941], [0.792, 10.222, 9.418], [4.827, 6.235, 15.973], [3.296, 7.754, 8.005], [2.926, 1.389, 6.879], [8.011, 1.134, 7.14], [8.727, 10.28, 16.753], [9.487, 4.264, 13.835], [10.473, 7.84, 5.843], [5.292, 7.533, 6.108], [9.605, 1.288, 7.112], [10.063, 10.273, 6.73], [5.223, 0.525, 9.786], [0.107, 3.94, 6.392], [7.954, 8.522, 6.254], [10.096, 2.412, 6.004], [4.313, 5.83, 14.478], [3.124, 0.034, 17.481], [5.91, 4.045, 18.98], [2.262, 3.984, 22.828], [8.982, 0.483, 24.21], [4.904, 0.877, 16.995], [4.98, 7.489, 22.634], [3.735, 0.485, 24.219], [6.396, 2.234, 23.109], [3.332, 7.812, 18.343], [1.972, 8.859, 17.238], [10.208, 0.333, 20.33], [10.232, 3.987, 22.624], [0.489, 2.298, 20.752], [10.231, 0.486, 22.628], [5.031, 2.238, 24.586], [6.236, 9.268, 21.037], [4.981, 0.489, 22.632], [1.148, 5.735, 23.11], [0.441, 4.523, 18.482], [5.964, 6.998, 18.732], [8.453, 5.113, 17.215], [10.23, 7.486, 22.624], [2.261, 7.487, 22.829], [9.008, 9.259, 20.587], [10.279, 2.238, 24.584], [7.839, 9.236, 24.633], [7.838, 5.731, 24.638], [5.035, 7.846, 17.005], [6.396, 9.235, 23.112], [0.431, 10.313, 18.356], [8.387, 3.688, 19.59], [2.588, 2.235, 24.645], [9.976, 7.644, 20.537], [7.03, 2.133, 19.199], [2.926, 3.64, 19.959], [2.589, 9.236, 24.644], [1.104, 9.003, 20.962], [3.733, 7.485, 24.221], [7.51, 0.485, 22.818], [4.981, 3.992, 22.634], [2.261, 0.485, 22.831], [3.789, 8.852, 20.596], [1.148, 2.235, 23.113], [5.784, 2.21, 20.912], [7.372, 5.43, 18.848], [6.314, 5.702, 21.011], [10.28, 9.231, 24.584], [8.984, 7.482, 24.21], [10.27, 4.186, 20.241], [7.837, 2.233, 24.633], [4.724, 0.187, 20.584], [5.393, 7.514, 20.563], [1.147, 9.234, 23.112], [2.371, 7.439, 20.127], [7.511, 3.985, 22.819], [3.81, 6.097, 20.534], [5.696, 0.469, 18.857], [5.455, 9.681, 15.976], [7.507, 7.483, 22.826], [3.733, 3.985, 24.22], [10.28, 5.732, 24.581], [8.984, 3.982, 24.209], [8.926, 6.109, 19.909], [8.635, 1.121, 19.6], [5.03, 5.736, 24.596], [0.754, 7.529, 18.776], [2.588, 5.736, 24.64], [4.722, 4.225, 20.546], [2.908, 4.871, 14.604], [7.122, 7.8, 16.776], [5.032, 9.238, 24.59], [6.394, 5.733, 23.117], [8.636, 3.141, 16.598], [0.948, 5.938, 20.978], [4.81, 1.909, 15.196], [6.968, 2.15, 17.19], [3.475, 7.108, 13.824], [9.752, 7.804, 16.372], [0.858, 1.478, 13.768], [4.141, 9.068, 14.185], [8.297, 8.71, 15.689], [8.559, 7.658, 13.072], [1.544, 6.213, 14.388], [6.11, 1.91, 13.909], [10.173, 1.981, 16.994], [2.999, 1.019, 20.082], [1.561, 6.736, 16.198], [10.276, 9.596, 13.455], [0.2, 3.775, 12.829], [10.383, 6.003, 17.218], [10.422, 5.091, 15.022], [6.979, 6.377, 12.606], [2.425, 2.254, 18.756], [3.993, 2.536, 17.792]]}, "run_times": ["melt and quench of 2 cells with the learned potential PET-MAD, 64 runs (166 atoms): 2,055 to 4,814 s each on 4 vCPUs (AMD EPYC, Intel Xeon).", "r²SCAN relaxation, 128 runs (166 atoms): 116 to 928 s each on 16 vCPUs (AMD EPYC, Intel Xeon).", "HSE06 single point, 4 runs (166 atoms): 445 to 542 s each on 16 vCPUs (AMD EPYC)."]}